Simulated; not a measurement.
{"formula": "Li8Pr7Ge10", "space_group": "Cmmm", "property": "orbital make-up of the electronic states", "method": {"name": "r²SCAN, with Löwdin's projections of the states", "program": "our DFT code", "known_error": "In our tests on 61 crystals, our DFT code and VASP agreed within 0.05 eV on a centre and 1 point on a share nine times in ten, but another choice of orbitals often changes a share by 10 to 60% of itself, and typically moves a centre by 0.1 eV, or by 0.3 for an early metal's d and 0.7 for a metal's p."}, "notes": ["Our DFT code projects the states on free atoms' orbitals, made orthogonal by Löwdin's method, and our own script averages over energy, so counts and shares are approximate.", "A shell's centre is the mean energy of the middle 80% of its filled states, over all its element's atoms, and its marks are the means around their 10% and 90% points. Its count includes its share of the bonds, so a formally empty shell has one too.", "Energies are from the Fermi level, and states are counted down to −17 eV. A shell may have gaps between its marks, so its centre is a mean and needn't be a level. Weight in a distant band can pull a mark far out, and the centre too.", "Densities of states are of both spins, and are converged to about 5%, except beside narrow peaks and in dips. Those at the Fermi level are averaged over about 0.1 eV, so beside a steep edge they take in its tail.", "The rest of the states lies in shells that aren't named, such as most elements' outer s, or in no orbital, as between the atoms. Most metals' empty p shells aren't projected on, so their neighbours' counts and shares take in part of that weight.", "The d shell of Pr is wide enough to take in part of the neighbours' states, so its weight in the filled states and at the Fermi level can be too high.", "The remaining notes are on the crystal's structure and ground state.", "Pr is calculated as trivalent, with its 4f electrons held in the core, so their moment and levels are left out. Its PAW file is pslibrary's, regenerated with an added f projector that was set by agreement with VASP."], "values": {"filled_shells": {"Pr 5d": {"electrons_per_atom": 2.2, "centre_eV": -1.93, "lower_mark_eV": -6.6, "upper_mark_eV": -0.5}, "Ge 4s": {"electrons_per_atom": 1.4, "centre_eV": -8.05, "lower_mark_eV": -10.3, "upper_mark_eV": -5.6}, "Ge 4p": {"electrons_per_atom": 3.2, "centre_eV": -1.91, "lower_mark_eV": -4.3, "upper_mark_eV": -0.7}}, "states_at_the_fermi_level_per_eV_per_atom": 0.14, "mean_states_per_eV_per_atom_in_ranges_from_the_fermi_level": {"−1.5 to 0 eV": 0.59, "−0.3 to 0 eV": 0.2, "0 to 0.3 eV": 0.14, "0 to 1.5 eV": 0.27}, "shares_at_the_fermi_level_percent": {"Ge 4p": 47, "Pr 5d": 45, "Ge 4s": 2, "the rest": 6}, "states_at_the_fermi_level_per_eV_per_atom_of_its_element": {"Pr 5d": 0.23, "Ge 4s": 0.006, "Ge 4p": 0.17}}, "structure": {"cell": {"a": 6.934, "b": 33.706, "c": 4.463}, "sites": [["Li", "8p", 0.188, 0.3566, 0], ["Li", "8q", 0.1901, 0.0752, 0.5], ["Pr", "2a", 0, 0, 0], ["Pr", "4i", 0, 0.4421, 0], ["Pr", "4j", 0, 0.1606, 0.5], ["Pr", "4j", 0, 0.2795, 0.5], ["Ge", "4h", 0.3172, 0, 0.5], ["Ge", "4i", 0, 0.0938, 0], ["Ge", "4j", 0, 0.3732, 0.5], ["Ge", "8p", 0.181, 0.2158, 0]], "relaxed_in": "r²SCAN", "starting_structure": "a measured one from the Crystallography Open Database"}, "ground_state": {"method": "r²SCAN", "program": "our DFT code", "energy_above_hull_meV_per_atom": 0, "magnetic_order_without_4f_moments": "none"}, "notes_on_the_results": {"notes": ["Within 1.5 eV of the Fermi level the density of states, per eV and atom and averaged over about 0.1 eV, is highest (1.03) at −0.95 eV. It stays above half of that from −1.83 to −0.68 eV, which reaches beyond those 1.5 eV. Within 1.5 eV of the Fermi level it is lowest (0.14) at +0.05 eV."]}, "run_times": {"this_property": ["Our DFT code, r²SCAN single point with density of states (25 atoms, 288 k-points, 1,500-point k-mesh for the density of states): 2.8 min on 16 vCPUs (AMD EPYC)."]}}